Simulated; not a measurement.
{"formula": "Ba2SrCaPt", "space_group": "P4/mmm", "property": "plasma frequency and Fermi velocity", "method": {"name": "r²SCAN", "program": "The DFT code and BoltzTraP2 26.3.1", "known_error": "In our tests on 28 metals, its plasma frequencies missed the measured ones by 13% in the median and were mostly too high, most of all in the magnets Fe and FeSn, at 1.7 and 2.6 times the measured."}, "notes": ["BoltzTraP2 interpolated the bands from 1452 irreducible k-points. The sums over the Fermi surface are at 300 K, without spin–orbit coupling. The plasma frequency is Drude's, unscreened. All electrons are taken to have one mean free path λ, which isn't calculated. Correlations that make electrons heavier are left out."], "values": {"plasma_frequency_eV": 2.69, "rms_fermi_velocity_1e5_m_per_s": 4.08, "resistivity_times_mean_free_path_1e-16_ohm_m2": 30.5, "lowest_plasma_frequency_eV": 2.61, "highest_plasma_frequency_eV": 2.84, "resistivity_times_mean_free_path_along_best_axis_1e-16_ohm_m2": 26.9, "resistivity_times_mean_free_path_along_worst_axis_1e-16_ohm_m2": 32.7}, "structure": {"cell": {"a": 6.284, "c": 5.83}, "sites": [["Ba", "2e", 0, 0.5, 0.5], ["Sr", "1a", 0, 0, 0], ["Ca", "1c", 0.5, 0.5, 0], ["Pt", "1d", 0.5, 0.5, 0.5]], "relaxed_in": "r²SCAN", "starting_structure": "a calculated one from the Alexandria database"}, "ground_state": {"method": "r²SCAN", "program": "dft", "energy_above_hull_meV_per_atom": 57, "magnetic_order": "none"}, "notes_on_the_results": {"notes": ["The plasma frequency is 2.61 eV in the ab plane and 2.84 along c, with a root mean square of 2.69. On their own k-mesh, these sums have 0.77 states per eV and atom at the Fermi level.", "The resistivity times λ is 32.7 × 10⁻¹⁶ Ω m² in the ab plane and 26.9 along c, with a harmonic mean of 30.5."]}, "run_times": {"this_property": ["r²SCAN single point with band energies, 2 runs (5 atoms, 200 k-points): 14 s (bands at 45 k-points) and 15 s (bands at 100 k-points) on 4 vCPUs (AMD EPYC).", "r²SCAN single point with band energies, 7 runs (5 atoms, 200 k-points): from 6 s (bands at 320 k-points) to 19 s (bands at 1,452 k-points) on 16 vCPUs, summing to 80 s.", "BoltzTraP2, band interpolation and Boltzmann transport, 5 runs (5 atoms, 4 bands): from 2 s (45 irreducible k-points) to 13 s (1,452 irreducible k-points) on 4 vCPUs (Intel Xeon), summing to 25 s.", "Together these used 25 vCPU-minutes."]}}